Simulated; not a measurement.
{"conductor": "Ru (hcp)", "grain_boundary": "asymmetric 53° boundary (12 -10 -2 3)/(-4 -6 10 13)", "guest": "C", "series": ["One C atom in each repeat of the asymmetric 53° boundary (12 -10 -2 3)/(-4 -6 10 13) of Ru (hcp)"], "method_of_the_energies": "Plane-wave PAW DFT in our DFT code, at 0 K, without vibrations or spin–orbit coupling. The periodic cell has 288 atoms, and two boundaries about 15 Å apart, which an inversion makes alike. r²SCAN relaxed its atoms (to 0.015 eV/Å, on a coarser mesh, and without the program's test for saddles) and its third vector. The energies are single points on a mesh of 16 k-points in the whole zone, in a single layer along the normal, with a Gaussian smearing of 0.15 eV extrapolated to none, and with the search for lower electronic states on. Those in PBEsol and RPBE are on r²SCAN's structures, scaled evenly to each method's own bulk volume. The plane waves fade out smoothly around 540 eV in r²SCAN, 510 eV in PBEsol and 510 eV in RPBE. The segregation energy is the cost of moving the guest to the boundary from the perfect crystal, so a negative one favours the boundary. In the perfect crystal the guest has the lowest of 3 forms that r²SCAN relaxed, in holes that a learned potential proposed or in an atom's place. That cell is fixed, and has 144 sites and 66 k-points. Any of the host's atoms that are gained or lost count at the bulk's energy. The clean boundary has the same cutoffs and k-points.", "method_of_the_resistance": "Landauer transmission at zero bias between two semi-infinite perfect crystals, from plane-wave PAW DFT in our DFT code, in r²SCAN, PBEsol and LAK (the meta-GGA of Lebeda, Aschebrock and Kümmel), all on one structure. The junction's potential comes from a slab of 432 atoms, with about 15 Å or more of each crystal, k-points that span 38 Å or more, a Gaussian smearing of 0.1 eV and no search for lower electronic states. Each crystal's potential comes from a bulk run of its own. The plane waves fade out smoothly around 540 eV in r²SCAN, 510 eV in PBEsol and 570 eV in LAK. The conductance per area, G, is averaged over the electrons' energies at 300 K, with the atoms at rest, and is summed over 42 inequivalent k-points in r²SCAN, on a fixed mesh of 10×8. With G₁ and G₂ the perfect crystals' ballistic conductances, the specific resistance is 1/G − (1/G₁ + 1/G₂)/2, a formula that takes the arriving electrons' directions to be randomised. 1 fΩ m² is 10⁻¹⁵ Ω m². The junction is one boundary of the periodic cell, cut midway to the next on each side, and not relaxed again. The program's second, refined self-consistent run was left out.", "structure_found_by": "The clean boundary is the lowest that r²SCAN relaxed after a search on learned potentials. The learned potential PET-MAD relaxed one C atom in each of 181 of the boundary's holes, which gave 123 unlike sites that lie within 4 Å of its plane and beside a disturbed atom. This series takes that potential's three lowest, and others spread evenly over its ranks. This one was number 50 from the lowest, and r²SCAN relaxed it, with no annealing. The guests repeat with the cell.", "tests": "For three lone O and C atoms at such boundaries in Ru and Cu, finer meshes at the boundary changed the segregation energy by at most 0.025 eV (2.5%). A finer sum over k-points, with 15 Å of each crystal in place of 11, changed the added resistance by at most 3% of itself. Thicker grains weren't tested with a guest. Without one, grains about 1.7 times as thick changed the resistance by 7% in MoSi2, by 4% in Cu and by under 2% in seven other conductors. On 15 ordered grain boundaries in 11 conductors, 25 Å of each crystal in the slab changed the resistance by at most 0.5%. As a second code, SIESTA with TBtrans repeated 21 of our smaller general boundaries and faults in PBEsol, on the same structures and by the same formula. Of those, 9 had guests, and all were drawn at random. Our DFT code's whole resistance differed from SIESTA's by a median 0.9%, and by at most 19%.", "lab_check": "We found no usable measurement of what a known amount of an impurity adds to a boundary's resistance. On elemental metals' clean boundaries this method missed its lab check, as in earlier studies, since real polycrystals resisted up to several times as much. These energies haven't been compared with measurements.", "geometry": {"chosen": "At random, from the boundaries with unlike planes on the two sides that fit a small periodic cell, are turned by over 15° and lie over 10° from a symmetric one. It stands for a general boundary, but isn't a draw from a real film's.", "lower grain": {"plane": "(12 -10 -2 3)", "along_x": "[-1 -4 5 -6]"}, "upper grain": {"plane": "(-4 -6 10 13)", "along_x": "[-1 -4 5 -6]"}, "disorientation_deg": 53, "that_smallest_equivalent_rotation's_axis_from_the_boundary's_normal_deg": 54, "largest_strain_of_either_grain_in_the_plane_percent": 0.12, "r²SCAN_lattice_constants_A": [2.704, 2.704, 4.262]}, "guests_per_nm2": 0.77, "segregation_energy_eV": {"r²SCAN": -0.48, "PBEsol": -0.47, "RPBE": -0.35}, "resistance": {"r²SCAN": {"specific_resistance_fOhm_m2": 0.807, "conductance_per_fOhm_m2": 0.6956, "perfect_crystal's_ballistic_conductance_per_fOhm_m2": {"lower grain": 1.47, "upper grain": 1.73}, "percent_of_channels_reflected": {"lower grain": 52.6, "upper grain": 59.7}, "percent_that_must_reflect_for_want_of_a_channel_at_the_same_wavevector_of_this_cell": {"lower grain": 0.0, "upper grain": 15.0}, "change_in_the_resistance_on_every_other_k_point_percent": 0.3}, "PBEsol": {"specific_resistance_fOhm_m2": 0.809, "conductance_per_fOhm_m2": 0.6934, "perfect_crystal's_ballistic_conductance_per_fOhm_m2": {"lower grain": 1.46, "upper grain": 1.72}, "percent_of_channels_reflected": {"lower grain": 52.5, "upper grain": 59.6}, "percent_that_must_reflect_for_want_of_a_channel_at_the_same_wavevector_of_this_cell": {"lower grain": 0.0, "upper grain": 15.0}, "change_in_the_resistance_on_every_other_k_point_percent": 0.0}, "LAK": {"specific_resistance_fOhm_m2": 0.814, "conductance_per_fOhm_m2": 0.6926, "perfect_crystal's_ballistic_conductance_per_fOhm_m2": {"lower grain": 1.47, "upper grain": 1.73}, "percent_of_channels_reflected": {"lower grain": 52.8, "upper grain": 59.9}, "percent_that_must_reflect_for_want_of_a_channel_at_the_same_wavevector_of_this_cell": {"lower grain": 0.0, "upper grain": 15.0}, "change_in_the_resistance_on_every_other_k_point_percent": 0.5}}, "its_range_across_methods_as_percent_of_their_mean": 0.9, "resistivity_that_one_such_boundary_across_a_line_every_10_nm_would_add_uOhm_cm": {"r²SCAN": 8.07, "PBEsol": 8.09, "LAK": 8.14}, "the_clean_boundary": {"r²SCAN_energy_J_m2": 2.04, "specific_resistance_fOhm_m2": {"r²SCAN": 0.787, "PBEsol": 0.787, "LAK": 0.795}}, "added_resistance": {"fOhm_m2": {"r²SCAN": 0.02, "PBEsol": 0.021, "LAK": 0.019}, "as_percent_of_the_clean": {"r²SCAN": 2.5, "PBEsol": 2.7, "LAK": 2.4}, "agreement": "Every method has the resistance rise.", "fOhm_m2_on_every_other_k_point": {"r²SCAN": 0.017, "PBEsol": 0.017, "LAK": 0.017}}, "the_boundary": {"about": "In r²SCAN, against the perfect crystal with as many atoms. An atom is disturbed if its dozen or so nearest neighbours lie, as a root mean square, over 0.26 Å from their places on either side. Those counts, the distances and the holes are of the host's atoms alone. A guest's neighbours reach to 1.25 times its shortest bond to another element, allowing for the atoms' sizes.", "guests": [{"height_over_the_boundary's_plane_A": -1.1, "neighbours_A": [["Ru", 1.98], ["Ru", 1.99], ["Ru", 2.01], ["Ru", 2.14], ["Ru", 2.34], ["Ru", 2.42]], "Voronoi_volume_A3": 9.5, "Bader_charge_e": -0.79}], "the_guest_in_the_bulk": {"sort": "an added atom", "neighbours_A": [["Ru", 2.0], ["Ru", 2.0], ["Ru", 2.0], ["Ru", 2.0], ["Ru", 2.0], ["Ru", 2.0]], "Voronoi_volume_A3": 8.0, "Bader_charge_e": -0.9}, "farthest_that_a_host_atom_moved_A": 0.6, "with_the_guests": {"repeat's_area_A2": 129.8, "excess_volume_A3_per_A2": 0.28, "disturbed_atoms_per_nm2": 34.7, "thickness_of_their_layer_A": 5.8, "change_in_pairs_within_3.24_A_per_nm2": {"Ru–Ru": -20.8}, "shortest_distances_A": {"Ru–Ru": {"here": 2.3, "in_the_bulk": 2.64}}, "roomiest_hole's_distance_to_its_atoms_A": {"here": 2.19, "in_the_bulk": 1.89}}, "clean": {"repeat's_area_A2": 129.8, "excess_volume_A3_per_A2": 0.25, "disturbed_atoms_per_nm2": 33.9, "thickness_of_their_layer_A": 5.7, "change_in_pairs_within_3.24_A_per_nm2": {"Ru–Ru": -14.6}, "shortest_distances_A": {"Ru–Ru": {"here": 2.32, "in_the_bulk": 2.64}}, "roomiest_hole's_distance_to_its_atoms_A": {"here": 2.17, "in_the_bulk": 1.89}}}, "structure": {"repeat_in_the_plane_A": [[11.129, 0.0, 0.0], [1.6223, 11.665, 0.0]], "lower_crystal": {"fills_the_heights_below_A": 0.0, "vectors_A": [[11.129, 0.0, 0.0], [1.6223, 11.665, 0.0], [-1.6306, -4.7782, 0.208]], "atoms_A": [["Ru", 2.94, 4.907, -0.087], ["Ru", 1.634, 3.527, 1.751]]}, "atoms_between_A": [["Ru", 9.797, 6.756, 0.1], ["Ru", 1.315, 0.127, 0.117], ["Ru", 8.178, 1.972, 0.283], ["Ru", 1.296, 7.018, 0.33], ["Ru", 10.808, 2.232, 0.525], ["Ru", 8.17, 8.871, 0.532], ["Ru", 6.54, 4.085, 0.675], ["Ru", 10.774, 9.127, 0.754], ["Ru", 6.532, 10.976, 0.924], ["Ru", 9.152, 4.344, 0.933], ["Ru", 4.91, 6.2, 1.137], ["Ru", 9.149, 11.226, 1.176], ["Ru", 3.275, 1.416, 1.306], ["Ru", 7.514, 6.464, 1.392], ["Ru", 3.253, 8.33, 1.559], ["Ru", 5.883, 1.68, 1.59], ["Ru", 1.648, 3.525, 1.735], ["Ru", 5.881, 8.582, 1.792], ["Ru", 1.606, 10.422, 1.954], ["Ru", 4.268, 3.774, 1.962], ["Ru", 11.131, 5.638, 2.154], ["Ru", 4.243, 10.684, 2.246], ["Ru", 9.509, 0.827, 2.362], ["Ru", 2.619, 5.898, 2.41], ["Ru", 0.996, 1.107, 2.598], ["Ru", 9.482, 7.744, 2.63], ["Ru", 7.849, 2.951, 2.794], ["Ru", 12.072, 8.002, 2.837], ["Ru", 10.474, 3.242, 2.983], ["Ru", 7.838, 9.852, 3.047], ["Ru", 6.24, 5.04, 3.205], ["Ru", 10.47, 10.084, 3.294], ["Ru", 8.873, 5.283, 3.434], ["Ru", 4.565, 0.294, 3.467], ["Ru", 4.585, 7.19, 3.611], ["Ru", 7.185, 0.566, 3.632], ["Ru", 2.98, 2.367, 3.798], ["Ru", 7.195, 7.448, 3.873], ["Ru", 2.866, 9.299, 3.974], ["Ru", 5.579, 2.66, 4.152], ["Ru", 1.339, 4.511, 4.235], ["Ru", 3.959, 4.791, 4.377], ["Ru", 5.517, 9.563, 4.395], ["Ru", 12.416, 11.374, 4.452], ["Ru", 10.839, 6.622, 4.701], ["Ru", 9.142, 1.825, 4.726], ["Ru", 3.858, 11.629, 4.789], ["Ru", 2.241, 6.84, 4.832], ["Ru", 0.696, 2.186, 4.917], ["Ru", 9.221, 8.737, 5.137], ["Ru", 7.556, 3.877, 5.408], ["Ru", 7.54, 10.955, 5.449], ["Ru", 10.181, 4.2, 5.519], ["Ru", 11.781, 8.935, 5.533], ["Ru", 5.891, 5.981, 5.628], ["Ru", 10.102, 11.104, 5.732], ["Ru", 8.521, 6.255, 5.742], ["C", 5.798, 7.957, 5.777], ["Ru", 4.192, 1.267, 5.976], ["Ru", 3.83, 8.282, 6.033], ["Ru", 2.878, 3.406, 6.174], ["Ru", 6.875, 1.504, 6.246], ["Ru", 0.297, 0.875, 6.79], ["Ru", 7.176, 8.958, 6.803], ["Ru", 5.392, 3.573, 6.846], ["Ru", 3.712, 5.757, 6.859], ["Ru", 1.137, 5.539, 6.879], ["Ru", 4.995, 10.527, 6.971], ["Ru", 9.187, 2.302, 7.103], ["Ru", 2.344, 10.124, 7.254], ["Ru", 10.235, 7.031, 7.304], ["Ru", 7.469, 6.532, 7.81], ["Ru", 11.087, 11.383, 7.873], ["Ru", 1.379, 3.014, 7.878], ["Ru", 8.452, 11.113, 7.977], ["Ru", 5.208, 7.751, 8.033], ["Ru", 10.316, 4.371, 8.159], ["Ru", 2.528, 7.561, 8.18], ["Ru", 4.618, 0.817, 8.379], ["Ru", 7.705, 4.023, 8.381], ["Ru", 11.399, 8.879, 8.552], ["Ru", 1.998, 0.5, 8.566], ["Ru", 5.456, 5.249, 8.829], ["Ru", 8.746, 8.6, 8.839], ["Ru", 2.803, 4.984, 9.061], ["Ru", 10.696, 1.713, 9.101], ["Ru", 6.497, 9.878, 9.165], ["Ru", 8.092, 1.443, 9.254], ["Ru", 3.881, 9.605, 9.367], ["Ru", 11.709, 6.291, 9.415], ["Ru", 5.798, 2.752, 9.574], ["Ru", 9.1, 6.027, 9.678], ["Ru", 1.623, 10.859, 9.821], ["Ru", 3.149, 2.509, 9.821], ["Ru", 10.096, 10.571, 10.079], ["Ru", 6.801, 7.313, 10.134], ["Ru", 0.865, 3.758, 10.277], ["Ru", 4.168, 7.05, 10.278], ["Ru", 6.168, 0.172, 10.46], ["Ru", 9.375, 3.498, 10.494], ["Ru", 1.891, 8.319, 10.622], ["Ru", 5.19, 11.6, 10.685], ["Ru", 7.118, 4.754, 10.9], ["Ru", 10.421, 8.042, 10.907], ["Ru", 1.257, 1.186, 11.091], ["Ru", 4.514, 4.479, 11.103], ["Ru", 8.111, 9.315, 11.299], ["Ru", 9.754, 0.923, 11.341], ["Ru", 2.223, 5.755, 11.497], ["Ru", 5.499, 9.065, 11.521], ["Ru", 7.45, 2.202, 11.692], ["Ru", 10.734, 5.502, 11.755], ["Ru", 3.226, 10.302, 11.878], ["Ru", 4.841, 1.942, 11.927], ["Ru", 8.45, 6.751, 12.138], ["Ru", 11.72, 10.049, 12.153], ["Ru", 2.551, 3.198, 12.311], ["Ru", 5.819, 6.489, 12.378], ["Ru", 9.42, 11.309, 12.543], ["Ru", 11.063, 2.933, 12.576], ["Ru", 3.534, 7.761, 12.741], ["Ru", 6.809, 11.053, 12.775], ["Ru", 8.781, 4.201, 12.954], ["Ru", 12.043, 7.509, 12.976], ["Ru", 2.903, 0.649, 13.144], ["Ru", 6.149, 3.95, 13.197], ["Ru", 9.756, 8.766, 13.367], ["Ru", 0.278, 0.386, 13.401], ["Ru", 3.856, 5.209, 13.58], ["Ru", 7.133, 8.505, 13.607], ["Ru", 9.101, 1.652, 13.79], ["Ru", 1.257, 4.943, 13.808], ["Ru", 4.843, 9.765, 13.988], ["Ru", 6.489, 1.4, 14.022], ["Ru", 10.093, 6.215, 14.208], ["Ru", 2.233, 9.51, 14.229], ["Ru", 4.202, 2.657, 14.396], ["Ru", 7.47, 5.954, 14.451], ["Ru", 11.072, 10.767, 14.606], ["Ru", 1.578, 2.402, 14.643], ["Ru", 5.169, 7.214, 14.825], ["Ru", 8.441, 10.51, 14.864], ["Ru", 10.418, 3.666, 15.028], ["Ru", 2.558, 6.956, 15.064]], "upper_crystal": {"fills_the_heights_above_A": 15.149, "vectors_A": [[11.129, 0.0, 0.0], [1.6223, 11.665, 0.0], [-5.8868, -3.5539, 0.2078]], "atoms_A": [["Ru", 3.868, 5.208, 13.573], ["Ru", 2.561, 6.957, 15.063]]}}, "run_times": ["relaxations of the guest in the boundary's holes, on the learned potential PET-MAD (288 atoms): 882 s on 32 vCPUs (AMD EPYC).", "r²SCAN relaxation of the boundary with its guest, in our DFT code (288 atoms): 41 s on one H200.", "r²SCAN single points of the grains' perfect crystals, in our DFT code, 2 runs (2 atoms): 6 to 27 s each on one H200.", "r²SCAN relaxation of the clean boundary, in our DFT code (286 atoms): 12 s on one H200.", "relaxations of the guest in the perfect crystal's holes, on the learned potential PET-MAD (145 atoms): 63 s on 16 vCPUs (Intel Xeon).", "r²SCAN relaxation of the guest in the perfect crystal, in our DFT code, 3 runs (144 to 145 atoms): 190 to 307 s each on 16 vCPUs (AMD EPYC).", "r²SCAN single point of the perfect supercell, in our DFT code (144 atoms): 56 s on 16 vCPUs (AMD EPYC).", "r²SCAN single point of the guest in the perfect crystal, in our DFT code (145 atoms): 96 s on one H200.", "r²SCAN single point of the perfect supercell, in our DFT code (144 atoms): 72 s on one H200.", "PBEsol relaxation of the bulk, in our DFT code (2 atoms): 8 s on 16 vCPUs (AMD EPYC).", "PBEsol single point of the guest in the perfect crystal, in our DFT code (145 atoms): 54 s on one H200.", "PBEsol single point of the perfect supercell, in our DFT code (144 atoms): 40 s on one H200.", "RPBE relaxation of the bulk, in our DFT code (2 atoms): 9 s on 16 vCPUs (AMD EPYC).", "RPBE single point of the guest in the perfect crystal, in our DFT code (145 atoms): 67 s on one H200.", "RPBE single point of the perfect supercell, in our DFT code (144 atoms): 44 s on one H200.", "r²SCAN single point of the bicrystal with its guests, in our DFT code (288 atoms): 112 s on one H200.", "PBEsol single point of the bicrystal with its guests, in our DFT code (288 atoms): 56 s on one H200.", "PBEsol single points of the grains' perfect crystals, in our DFT code (2 atoms): 13 s on one H200.", "RPBE single point of the bicrystal with its guests, in our DFT code (288 atoms): 64 s on one H200.", "RPBE single points of the grains' perfect crystals, in our DFT code (2 atoms): 12 s on one H200.", "r²SCAN single point of the bicrystal, in our DFT code (286 atoms): 119 s on one H200.", "PBEsol single point of the bicrystal, in our DFT code (286 atoms): 53 s on one H200.", "RPBE single point of the bicrystal, in our DFT code (286 atoms): 68 s on one H200.", "r²SCAN transmission in our DFT code, 2 runs (431 to 432 atoms): 468 to 487 s each on one H200.", "PBEsol transmission in our DFT code, 2 runs (431 to 432 atoms): 419 to 442 s each on one H200.", "LAK transmission in our DFT code, 2 runs (431 to 432 atoms): 505 to 526 s each on one H200.", "r²SCAN relaxation of the boundary with its guests taken out again, in our DFT code (286 atoms): 26 s on one H200."]}